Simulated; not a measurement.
{"formula": "BaEuHgTe3", "space_group": "Cmcm", "property": "magnetic ground state among collinear orders", "method": {"name": "r²SCAN+rVV10", "program": "dft", "known_error": "On compounds whose moments are Eu's in our tests, it told rightly whether a magnet has a net moment or is an antiferromagnet in 40 of 65, gave a net moment to 25 of the 51 antiferromagnets, and gave moments to all 6 that have no magnetic order. Its competing phases and elements may have used any of our builds. Put on one zero, their energies agreed within 0.13 meV per atom in nine of ten, but about one magnetic run in fifty ended in another state."}, "notes": ["The moments are spins alone, and a site's is that within a sphere whose radius is about 0.4 of its atom's shortest bond.", "The values with spin–orbit coupling rest on a further run, with no atom moved and the spins started along c. All the others leave it out.", "r²SCAN can make the volume of a compound of divalent Eu 5% too small."], "caution": "Some of these results are doubtful; see the notes after them.", "structure": {"cell": {"a": 4.627, "b": 15.202, "c": 11.932}, "sites": [["Ba", "4c", 0, 0.2445, 0.25], ["Eu", "4a", 0, 0, 0], ["Hg", "4c", 0, 0.5331, 0.25], ["Te", "4c", 0, 0.9167, 0.25], ["Te", "8f", 0, 0.3542, 0.5619]], "relaxed_in": "r²SCAN+rVV10", "starting_structure": "a calculated one from the Open Quantum Materials Database"}, "values": {"magnetic_order": "antiferromagnetic", "kind_of_order_is_decided_in_this_method": false, "net_moment_μB_per_formula_unit": 0.0, "site_moments_μB": {"Eu": [6.88, -6.88]}, "with_spin_orbit": {"sizes_of_spin_moments_μB": {"Eu": 6.83}}, "without_it_on_the_same_k_points": {"sizes_of_spin_moments_μB": {"Eu": 6.87}}, "list_of_orders": [{"order": "the ground state's order (spins opposed in none of the Eu–Eu pairs at 4.63 Å, all at 5.97 Å and all at 7.95 Å)", "energy_meV_per_magnetic_atom": -0.7}, {"order": "spins opposed in none of the Eu–Eu pairs at 4.63 Å, all at 5.97 Å and none at 7.95 Å", "energy_meV_per_magnetic_atom": -0.5}, {"order": "spins opposed in none of the Eu–Eu pairs at 4.63 Å, half at 5.97 Å and all at 7.95 Å", "energy_meV_per_magnetic_atom": -0.4}, {"order": "spins opposed in none of the Eu–Eu pairs at 4.63 Å, none at 5.97 Å and all at 7.95 Å", "energy_meV_per_magnetic_atom": -0.4}, {"order": "parallel spins", "energy_meV_per_magnetic_atom": 0}, {"order": "spins opposed in all of the Eu–Eu pairs at 4.63 Å, none at 5.97 Å and half at 7.95 Å", "energy_meV_per_magnetic_atom": 1.6}]}, "ground_state": {"method": "r²SCAN+rVV10", "program": "dft", "energy_above_hull_meV_per_atom": 10}, "notes_on_the_results": {"notes": ["By their coarse meshes of k-points, the list's energies can be several meV off.", "The magnetic order is undecided, since the lowest states are too close to rank with confidence. One of them has a net moment of 7.0 μB per formula unit, and the values are for another. Spins are parallel out to 4.63 Å, and opposed in all of the Eu–Eu pairs at 5.97 Å and in all at 7.55 Å. The spins form alternating (011) layers, 4.7 Å apart.", "This is the lowest state found from nine collinear starts. The list's distances and energies, per Eu, are from rougher runs with fewer k-points, on the structure relaxed from parallel spins. With the full k-points, and relaxed only where that promised a gain, this state lies 1.0 meV per Eu below parallel spins. Relaxing this order promised next to no gain, so its structure is the one to which the parallel start relaxed. The list leaves out further states, from −0.2 up.", "r²SCAN puts europium's filled 4f states too high, which often closes a gap. In that functional the crystal's electrons nearly fill whole bands, so the real one may well be a semiconductor.", "Spin–orbit coupling takes the ground state's density of states at the Fermi level from 0.13 to 0.40 per eV per atom.", "r²SCAN+rVV10 can choose the wrong magnetic order in a metal."]}}